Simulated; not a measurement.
{"fragment": "CH2CH2I", "formula": "C2H4I", "covered_by": "C2H5*, 5 in the cell, or 4.9 a nm²", "face": "Ru(0001)", "about": "Part of a network of reactions for the thermal atomic layer deposition of Ru on itself. The slab was cut from the crystal at rev-vdW-DF2's lattice (a = 2.711, c = 4.276 Å), and is 6.4 Å thick, with its lowest 50% of atoms held. In rev-vdW-DF2's tests of this slab with Cl, CO and an adatom, a finer k-mesh than the energies' moved an energy of adsorption by up to 0.01 eV (0.5%), a wider cell (where the site was the same) by 0.01 eV (0.6%), and more held layers by 0.07 eV (3.3%), where the percentages are of those energies' mean size.", "method": "Plane-wave PAW DFT in our DFT code. rev-vdW-DF2 made the structures and vibrations, from starts that learned potentials proposed, and r²SCAN+rVV10, optB88-vdW and RPBE are single points on those structures. optB88-vdW is close kin to rev-vdW-DF2, so their agreement shows little. RPBE has no dispersion, so it binds large fragments too weakly, to the slab and to each other. A star marks what is adsorbed. Energies are electronic, with no zero-point energy unless they say so. PET-MAD ran with D3 dispersion. The slab is Ru64, with its lowest 32 atoms held, in a cell of 1.02 nm² by 25 Å, with a dipole correction. Its k-mesh is 2×2 shifted for structures and 3×3 shifted for energies, which are extrapolated from a Gaussian smearing of 0.2 eV. Each energy had a search for lower electronic states. rev-vdW-DF2's also tested for a magnet, and the other methods have spin only where it found one. In a bond or a structure the slab's atoms are marked (s) and the layer's (l), and z is from the slab's highest atom under the layer alone. Atoms count as bonded within 1.22 times the sum of their covalent radii plus 0.1 Å, and hollows of different stacking aren't told apart. Wavenumbers are with the slab held still, so by the reduced mass the stretch of a bond to one of its atoms is too low, by up to about half where that atom is much the lighter. The layer is held still too, so the stretch of a heavy atom's bond to one of its light atoms can be several times too low. The layer's copies are spectators, and whatever the equation names is added to them. Every structure has that same count, which stay whole on the slab but are arranged anew, and its energy is taken against the layer alone, as its own search arranged it, which needn't be the lowest way. What is added can squeeze the spectators into the rest of a small cell, which can cost more than on a wide face at this coverage. Only a metal atom that is added, bare or in a complex, may bond to spectators, and not if one of its ligands is their like. Any other bond to one counts as another species, and so as another step. Whether such a layer would form, or last at a process's temperature, isn't tested here.", "the_layer_alone_in_rev-vdW-DF2": {"copies_by_their_bonds": {"C to 3 Ru; H to 1 Ru": 2, "C to 2 Ru": 1, "C to 3 Ru; H to 1 Ru (×2)": 1, "C to 1 Ru": 1}}, "known_errors": ["Against 9 binding energies of H, O and small molecules on Ru, Rh and Ir, derived from measurements, the mean absolute error was 0.33 eV (29% of the mean size) in rev-vdW-DF2, 0.49 (43%) in r²SCAN+rVV10, 0.33 (29%) in optB88-vdW and 0.29 (25%) in RPBE. In rev-vdW-DF2, all of them were too strong. RPBE's error is mostly that of NH₃ and two alkanes, which it binds too weakly or not at all. In rev-vdW-DF2, 7 differences between them of over 0.2 eV (0.61 on average) were 25% off, and 100% had the right sign. So rev-vdW-DF2 missed our pass mark (0.2 eV and 25%, with differences under 50% off and 85% right in sign). Trends between faces are barely tested. No measured case had a halogen, a precursor or a large ligand, or was on Mo or a compound.", "That check is of clean faces. Among spectators only two values were checked, water's binding among O on Ru and CO's barrier to burning among O on Rh (with 0.44 of a layer, against the measured 0.5), and the mean absolute error was 0.18 eV (20% of the mean size) in rev-vdW-DF2, 0.33 (37%) in r²SCAN+rVV10, 0.18 (21%) in optB88-vdW and 0.27 (30%) in RPBE. These are too few for a pass.", "A lower arrangement may exist. A fragment that is no step's reactant has seldom had such a start.", "Of 161 random states and tops on covered faces, a search twice as long from another seed found one lower by over 0.1 eV for 29 (18%), by 1.12 eV at most, and only a higher one for 25. It found one for 1 of the 2 that had none.", "In 14 random cases with no spin in the narrower cells, VASP's r²SCAN+rVV10 gave the saddles' heights over their two ends within 0.008 eV of this program's on average (1.0% of their mean size), and 0.04 eV at worst."], "search": "The learned potential PET-MAD relaxed 72 starts, and then 32 changes to the lowest. Some were set aside, as it broke up (27 starts); a spectator broke up (5 starts). Another learned potential relaxed the lowest again. DFT relaxed 5 of the proposed structures.", "reaction": "2 CH4(g) + HI(g) → CH2CH2I* + 2.5 H2(g)", "its_energy_eV": {"covered": {"rev-vdW-DF2": 1.36, "r²SCAN+rVV10": 1.36, "optB88-vdW": 1.3, "RPBE": 3.36, "range": "2.06 eV, 112% of their mean size (0.06 eV without RPBE)", "signs": "agree"}}, "in_rev-vdW-DF2": {"bonded": "C to 2 Ru; H to 1 Ru; I to 1 Ru", "bonds_to_the_slab_Å": {"C1–Ru(s)": [2.21, 2.44], "H2–Ru(s)": [1.94], "I7–Ru(s)": [2.69]}, "own_bonds_Å": {"C1–H2": 1.15, "C1–H3": 1.12, "C1–C4": 1.5, "C4–H5": 1.1, "C4–H6": 1.1, "C4–I7": 2.25}, "bader_charge_e": -0.26, "bader_charges_e": {"C1": -0.25, "H2": -0.04, "H3": -0.0, "C4": -0.12, "H5": 0.06, "H6": 0.03, "I7": 0.06}, "work_function_eV": {"the_layer_alone": 3.69, "with_it": 3.6}, "wavenumbers_cm-1": "52 65 101 163 243 318 324 436 516 762 966 989 1035 1118 1219 1387 1397 2413 2752 2952 3046", "to_the_nearest_spectators_Å": ["H3–H(l) 1.78", "H2–H(l) 1.86", "H5–H(l) 2.01"], "structure_Å": "C1 0.00 0.00 1.81; H2 -1.15 0.04 1.75; H3 0.20 1.07 2.06; C4 0.27 -0.76 3.08; H5 1.28 -0.59 3.48; H6 -0.49 -0.67 3.86; I7 0.25 -2.97 2.63; Ru(s) -1.44 -0.46 -0.10; Ru(s) 1.18 -0.43 -0.02; Ru(s) -0.11 -2.83 -0.03; H(l) 1.47 2.28 2.39; H(l) -2.32 -1.32 2.24; H(l) 2.81 -1.17 2.32"}, "notes": ["On the clean face it relaxed to C2H4* + I*."], "doubts": ["Some of these results are doubtful; see the notes after them."], "notes_on_the_results": {"doubts": ["In rev-vdW-DF2 3 of 5 starts of CH2CH2I* didn't stay as they were. The lowest of those became C2H4* + I*, 1.27 eV below the given state, which may be short-lived."]}, "run_times": ["a search for a fragment's layers with the learned potential PET-MAD (141 atoms): 2,943 s on 16 vCPUs (AMD EPYC).", "anneals by molecular dynamics, and relaxations with a learned potential, and not DFT (99 atoms): 108 s on one shared H100.", "relaxations with a learned potential, and not DFT, 2 runs (99 to 106 atoms): 1 to 2 s each on one shared H100.", "rev-vdW-DF2 relaxation of a slab in our DFT code, 10 runs (99 to 106 atoms): 84 to 1,190 s each on 16 vCPUs (AMD EPYC, Intel Xeon).", "rev-vdW-DF2 single point on a slab in our DFT code, with a search for lower electronic states, 4 runs (99 to 106 atoms): 53 to 672 s each on 16 vCPUs (AMD EPYC, Intel Xeon).", "a search for a fragment's poses with the learned potential PET-MAD (71 atoms): 662 s on 16 vCPUs (AMD EPYC).", "a search for a fragment's poses among spectators with the learned potential PET-MAD (106 atoms): 712 s on 16 vCPUs (Intel Xeon).", "r²SCAN+rVV10 single point on a slab in our DFT code, with a search for lower electronic states, 2 runs (99 to 106 atoms): 129 to 632 s each on 16 vCPUs (AMD EPYC, Intel Xeon).", "optB88-vdW single point on a slab in our DFT code, with a search for lower electronic states, 2 runs (99 to 106 atoms): 46 to 86 s each on 16 vCPUs (AMD EPYC).", "RPBE single point on a slab in our DFT code, with a search for lower electronic states, 2 runs (99 to 106 atoms): 39 to 67 s each on 16 vCPUs (AMD EPYC).", "rev-vdW-DF2 force constants of an adsorbate by finite differences in our DFT code, 2 runs (106 atoms): 290 to 421 s each on 16 vCPUs (AMD EPYC)."]}